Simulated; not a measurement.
{"formula": "UI3Cl", "space_group": "C2/m", "property": "effective masses", "method": {"name": "r²SCAN+rVV10 without spin–orbit coupling or phonons, as the bare bands' conductivity masses, averaged over each edge's carriers at 300 K", "program": "The DFT code and BoltzTraP2 26.3.1", "known_error": "We have no test on magnets or on bands as narrow as its holes', whose masses depend strongly on the functional, and whose real carriers often hop as small polarons."}, "notes": ["The layers lie in the ab plane.", "A carrier's mass is the harmonic mean over directions.", "The distance to the next band is the least at one k-point, among the states within 0.1 eV of the edge.", "A density-of-states mass is that of one band with both spins which would hold as many carriers.", "The moments are held in their order, which a real crystal may have lost at 300 K. Another order, even of nearly the same energy, can halve or double a heavy mass.", "In reality an actinide's 5f bands are much changed by spin–orbit coupling and by correlation, which are left out, so the figures for any edge that is made of them are only a rough guide.", "Coordinates of k are in the reciprocal axes of the conventional cell.", "The remaining notes are on the crystal's structure and ground state.", "A partly filled 5f shell has several states in r²SCAN, and a calculation can end in one that is up to 0.1 eV per atom above the lowest, with another gap and another ranking of the magnetic orders.", "The ground state's moments on uranium are the spins alone, without the orbital moments that spin–orbit coupling brings. The real moments on uranium, and their order, may be quite different, or they may vanish.", "r²SCAN puts the filled 5f levels of uranium too high and the empty ones too low, so the real gap may be much wider than r²SCAN's, as it was by 1.5 to 2 eV in our tests of three dioxides.", "With spin–orbit coupling a gap in r²SCAN+rVV10 is usually too narrow, so it needn't be nearer the real one than the gap without.", "r²SCAN+rVV10 can choose the wrong magnetic order, or give one to a crystal that really has none."], "caution": "Some of these results are doubtful; see the notes after them.", "structure": {"cell": {"a": 11.968, "b": 9.473, "c": 6.91, "beta": 101.8}, "sites": [["U", "4i", 0.1987, 0, 0.4331], ["I", "4i", 0.0751, 0, 0.7779], ["I", "8j", 0.1313, 0.3027, 0.2805], ["Cl", "4i", 0.3358, 0, 0.2067]], "relaxed_in": "r²SCAN+rVV10", "starting_structure": "a calculated one, made by putting other elements into a structure from the Materials Project or the Crystallography Open Database and relaxing it with the learned potential PET-OMat"}, "values": {"electron_mass_mₑ": 2.8, "electron_masses_by_direction_mₑ": {"at 24° from [10−1]": 1.6, "along b": 2.5, "at 6° from [101]": 16}, "electron_mass_within_layers_mₑ": 2.9, "electron_density_of_states_mass_mₑ": 2.1, "effective_density_of_conduction_states_at_300_K_per_cm3": 7.9e+19, "conduction_bottom_at": "Γ", "distance_to_the_next_conduction_band_of_its_spin_eV": 0.12, "distance_to_the_conduction_bottom_of_the_other_spin_eV": 1.04, "hole_mass_mₑ": 11, "hole_masses_by_direction_mₑ": {"at 4° from [101]": 8.7, "along b": 12, "at 25° from c": 13}, "hole_mass_within_layers_mₑ": 11, "hole_density_of_states_mass_mₑ": 4.8, "effective_density_of_valence_states_at_300_K_per_cm3": 2.6e+20, "valence_top_at": "zone-boundary point k = (0, 0, 0.5)", "distance_to_the_next_valence_band_of_its_spin_eV": 0.0, "distance_to_the_valence_top_of_the_other_spin_eV": 0.28}, "ground_state": {"method": "r²SCAN+rVV10", "program": "dft", "energy_above_hull_meV_per_atom": 10, "magnetic_order": "ferromagnetic", "kind_of_order_is_decided_in_this_method": false}, "notes_on_the_results": {"notes": ["The gap of these bands, 0.77 eV, is well under HSE06's, 1.98, so their edges may be other states than the real ones, or have other shapes.", "The remaining notes are on the crystal's structure and ground state.", "The magnetic order is undecided, since the lowest states are too close to rank with confidence.", "The magnetic order is in doubt, since the runs that ranked the orders may have filled the orbitals differently."]}, "run_times": {"this_property": ["r²SCAN+rVV10 single point with band energies, 5 runs (10 atoms, 120 k-points, spin-polarised): from 4.3 min to 9.6 min (both of those: bands at 320 k-points) on 16 vCPUs, summing to 35 min.", "BoltzTraP2, band interpolation and Boltzmann transport (10 atoms, 14 bands, 390 irreducible k-points): 6 s on 4 vCPUs (Intel Xeon).", "Together these used 9.3 vCPU-hours."]}}